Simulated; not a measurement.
{"formula": "K5Na3Mo4O16", "space_group": "P1", "property": "point defect", "of": {"defect": "Mg on Na's site", "site": ["Na", "1a", 0.705, 0.3585, 0.082]}, "method": {"name": "r²SCAN supercell at one k-point, searched from several starting structures in PBEsol, corrected for its size, and set against HSE06's band edges", "program": "VASP 6.6.1, with our DFT code for the band edges and the permittivity, and pydefect 0.10.1 for the correction"}, "notes": ["Charges from +1 to −1 were calculated, in a supercell of 84 atoms whose images lie 10.2 Å apart. There, at one mean-value k-point, away from Γ, VASP relaxed twelve defect structures with PBEsol, and then, with r²SCAN, the best at each charge that the defect held. A relaxation stops, often at its first step in the second functional, once it is predicted to gain under 4 meV more in the first or 8 meV in the second, and that gain is counted. One that runs out of steps may have up to 50 meV left. The size correction (after Kumagai and Oba) uses a static permittivity of 6.0 to 8.2 by axis. Of three sites it is on the one that is lowest at a charge of +1, by 0.05 and 0.30 eV in PBEsol. Its other charges were started only there, and on another site its levels may differ.", "Only the nearest neighbours are listed, so longer bonds may be left out. In such a compound of Mo, HSE06's gap may be too wide as well as too narrow, and the levels' depths err with it. The edges' error also passes into the formation energies of charged states, and of those with a shallow or localised carrier.", "The remaining notes are on the crystal's structure and ground state.", "In a wide-gap oxide of Ti, V, Nb, Ta, Mo or W, the gap in r²SCAN is typically 0 to 15% below the measured edge of absorption, by our tests."], "caution": "The crystal's structure or ground state is in some doubt; see the notes after the results.", "values": {"host_band_gap_eV": 5.88, "stable_charges": [1, 0], "further_charges_may_be_stable": true, "transition_levels": [{"charges": "+1/0", "above_valence_band_eV": 4.12, "below_conduction_band_eV": 1.76, "kind": "electron localised at the defect"}], "formation_energy_with_fermi_level_at_valence_band_top_eV": {"+1": -3.51, "0": 0.61, "-1": 7.37}, "formation_energy_with_fermi_level_in_mid_gap_eV": -0.57, "growth_for_these_energies": {"favours_the_defect": "most", "chemical_potentials_from_elements_at_0_K_eV": {"Mg": -3.3, "Na": -1.91}, "in_equilibrium_with": ["the phases into which the crystal would decompose, in its place", "solid Na₂MoO₄ from the Materials Project", "solid MgO from the Materials Project", "solid Mg₂Mo₃O₈ from our own calculations"]}, "unpaired_electrons": {"+1": 0, "0": 1}, "capture_of_a_carrier": {"charge_before": 0, "captures": "hole", "zero_phonon_line_eV": 4.12, "relaxation_energy_eV": 1.19, "mean_phonon_energy_meV": 76, "huang_rhys_factor": 15.8, "classical_barrier_to_nonradiative_capture_eV": 1.8, "emission_peak_if_radiative_eV": 2.93, "emission_width_at_300_K_eV": 0.75}}, "structure": {"cell": {"a": 5.924, "b": 5.942, "c": 15.027, "alpha": 90.99, "beta": 89.56, "gamma": 119.13}, "sites": [["K", "1a", 0, 0, 0], ["K", "1a", 0.092, 0.0808, 0.4989], ["K", "1a", 0.4081, 0.7124, 0.1714], ["K", "1a", 0.6388, 0.3052, 0.8316], ["K", "1a", 0.7844, 0.4251, 0.3357], ["Na", "1a", 0.3369, 0.6683, 0.6787], ["Na", "1a", 0.705, 0.3585, 0.082], ["Na", "1a", 0.725, 0.3771, 0.5894], ["Mo", "1a", 0.0089, 1.0139, 0.7227], ["Mo", "1a", 0.0715, 0.0484, 0.2226], ["Mo", "1a", 0.3383, 0.6676, 0.9411], ["Mo", "1a", 0.4262, 0.7346, 0.4535], ["O", "1a", 0.0015, 0.5327, 0.9578], ["O", "1a", 0.0516, 0.1085, 0.8353], ["O", "1a", 0.1559, 0.5929, 0.5263], ["O", "1a", 0.3021, 0.225, 0.6675], ["O", "1a", 0.3169, 0.6342, 0.3435], ["O", "1a", 0.4117, 0.202, 0.2104], ["O", "1a", 0.4311, 0.7103, 0.8283], ["O", "1a", 0.4519, 0.4808, 0.9964], ["O", "1a", 0.4876, 0.973, -0.0041], ["O", "1a", 0.5732, 0.0733, 0.4673], ["O", "1a", 0.6389, 0.6221, 0.4865], ["O", "1a", 0.7585, 0.0526, 0.6735], ["O", "1a", 0.9464, 0.6915, 0.7081], ["O", "1a", 0.9367, 0.7466, 0.1657], ["O", "1a", 0.9529, 0.2314, 0.1678], ["O", "1a", 0.9652, 0.994, 0.3335]], "relaxed_in": "r²SCAN", "starting_structure": "a calculated one from the Materials Project"}, "ground_state": {"method": "r²SCAN", "program": "our DFT code", "energy_above_hull_meV_per_atom": 6, "magnetic_order": "none"}, "notes_on_the_results": {"notes": ["Aligned by the mean electrostatic potential, HSE06's valence-band top lies 0.72 eV below r²SCAN's, and its conduction-band bottom 0.40 eV above r²SCAN's, whose gap is 4.77 eV with the supercell's settings. Unless it is said below, a deep level stays put while those edges move, so its depth changes by that edge's shift.", "At the level (+1/0) the electron is localised on a single Mo (one with 4 O neighbours). Its energy is taken from the orbital that it fills, in the distorted cell with that orbital empty, since r²SCAN would spread it out, and moves with the conduction-band bottom from r²SCAN to HSE06. It isn't known whether the defect can turn negative, since no starting structure put a second electron into the first one's distortion.", "At a charge of +1, it has 6 O at 2.10 to 2.15 Å, where Na had 6 O at 2.35 to 2.46 Å. At a charge of 0 the defect has the localised electron. 68% of its orbital is on one Mo, with 20% in all on two O nearby. The Mo's 4 bonds to O, of 1.74 to 1.79 Å, lengthen by between 0.05 and 0.09 Å.", "These energies put the crystal 6 meV per atom above its competing phases of other formulas, which is within the functional's error, so it is taken as level with them, which narrows the chemical potentials' range or fixes them.", "At a charge of 0 the defect can capture a hole from the valence-band top, which frees 4.12 eV. The atoms then move, by 2.9 amu^½ Å in mass-weighted distance, and give 1.19 eV to phonons, so the emission peaks at 2.93 eV. Of that relaxation, 0.32 eV is the correction for the cell's size, mostly for the ions' polarisation beyond it. The motion and its forces are only those within the cell. By the forces that set off that motion, the phonons' mean energy is 76 meV, and so the Huang–Rhys factor is 16. That makes the band 0.71 eV wide at half its height in the cold, and 0.75 eV at 300 K. The two states' parabolas cross 1.8 eV up, which is the classical barrier to capture without light. Any error in HSE06's gap passes into these energies. Stiff modes rule the phonons' mean energy, so the Huang–Rhys factor is a lower bound. The hole is taken from its band's edge, though by this method it first traps itself in this crystal, by 0.97 eV, which would lower the zero-phonon line by as much. In our tests in GaN, this method's emission peaks were 0.15 to 0.9 eV too low.", "By this method an electron also traps itself in the perfect crystal, by 1.06 eV, so no more than the rest of its depth binds it to the defect.", "O₂ is taken as no richer than at 1000 K and 1 bar, and all else is at 0 K. With the Fermi level less than 3.51 eV above the valence-band top its energy is below zero, so it would form until it had pushed the Fermi level back.", "The remaining notes are on the crystal's structure and ground state.", "The crystal's relaxation moved far from the starting structure."], "on_the_method": {"known_error": "Twenty donors' levels were 0.15 eV from measured ones on average, but the seven deeper than 0.1 eV were 0.4 off and the worst 1.4; formation energies were 0.5 eV off for Schottky and Frenkel pairs, nearly all in halides, and a like calculation of neutral oxygen vacancies was 0.8 eV off."}}, "run_times": {"this_property": ["Our DFT code, r²SCAN single point (28 atoms, 24 k-points): 16 s on 16 vCPUs (Intel Xeon).", "Our DFT code, HSE06 single point with band energies (28 atoms, 12 k-points, bands at 3 k-points): 3.5 min on 16 vCPUs (Intel Xeon).", "Our DFT code, r²SCAN single point with band energies (28 atoms, 50 k-points, bands at 4 k-points): 12 s on 16 vCPUs (AMD EPYC).", "Our DFT code, r²SCAN DFPT Γ-point phonons, permittivity and Born charges with their ground state (28 atoms, 24 k-points, further k-points of its own for the field's response): 89 s on 16 vCPUs (AMD EPYC).", "pydefect, finite-size charge corrections, 18 runs: 2 to 5 s each on 4 vCPUs (Intel Xeon), summing to 48 s.", "Its runs, timed or not, include those on the perfect crystal, and any on an element, but not those behind its hull of competing phases."]}}